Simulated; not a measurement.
{"formula": "MgCuAs", "space_group": "P4/nmm", "property": "point defect", "of": {"defect": "Cu vacancy"}, "method": {"name": "r²SCAN supercell at one k-point, searched from several starting structures in PBEsol, corrected for its size, and set against HSE06's band edges", "program": "VASP 6.6.1, with our DFT code for the band edges and the permittivity, and pydefect 0.10.1 for the correction"}, "notes": ["Aligned by the mean electrostatic potential, HSE06's valence-band top lies 0.32 eV below r²SCAN's, and its conduction-band bottom 0.18 eV below r²SCAN's, whose gap is 0.10 eV with the supercell's settings. Unless it is said below, a deep level stays put while those edges move, so its depth changes by that edge's shift.", "The remaining notes are on the crystal's structure and ground state.", "A real form can lie above another if it is made at high pressure or temperature. DFT can also misrank two forms, as r²SCAN puts rutile above anatase, and hcp Co above bcc."], "caution": "Some of these results are doubtful; see the notes after them.", "structure": {"origin_choice": 2, "cell": {"a": 3.961, "c": 6.266}, "sites": [["Mg", "2c", 0.25, 0.25, 0.3209], ["Cu", "2a", 0.75, 0.25, 0], ["As", "2c", 0.25, 0.25, 0.7466]], "relaxed_in": "r²SCAN", "starting_structure": "a calculated one from the Materials Project"}, "values": {"host_band_gap_eV": 0.23, "stable_charges": [0, -1], "transition_levels": [{"charges": "0/-1", "above_valence_band_eV": 0.01, "below_conduction_band_eV": 0.22, "kind": "shallow acceptor"}], "formation_energy_with_fermi_level_at_valence_band_top_eV": {"0": -0.25, "-1": -0.25}, "formation_energy_with_fermi_level_in_mid_gap_eV": -0.36, "growth_for_these_energies": {"favours_the_defect": "most", "chemical_potentials_from_elements_at_0_K_eV": {"Cu": 0.0}, "in_equilibrium_with": ["the phases into which the crystal would decompose, in its place", "elemental Cu"]}}, "ground_state": {"method": "r²SCAN", "program": "our DFT code", "energy_above_hull_meV_per_atom": 22, "magnetic_order": "none"}, "notes_on_the_results": {"notes": ["Its formation energy is below zero at every Fermi level, so either the crystal takes up this defect in bulk, or a competing phase that would limit it isn't listed.", "Charges from +1 to −1 were calculated, in a supercell of 48 atoms whose images lie 10.1 Å apart. There, at one mean-value k-point, away from Γ, VASP relaxed seven defect structures with PBEsol, and then, with r²SCAN, the best at each charge that the defect held. A relaxation stops, often at its first step in the second functional, once it is predicted to gain under 4 meV more in the first or 8 meV in the second, and that gain is counted. One that runs out of steps may have up to 50 meV left. The size correction (after Kumagai and Oba) uses a static permittivity of 22 to 26 by axis, from our DFT code's perturbation theory with r²SCAN. That functional gives this crystal a direct gap of only 0.12 eV, so the permittivity is a rough one, from a coarse k-mesh that avoids the points of high symmetry.", "The level (0/−1) is shallow: no deeper state of its hole was found by a search that began in PBEsol, and a hydrogen-like model with a calculated band mass of 0.26 free-electron masses binds it by under 0.01 eV.", "At a charge of −1, its 4 nearest As (at first 2.54 Å away) move about 0.05 Å inwards, its 4 nearest Cu (at first 2.80 Å away) move about 0.05 Å outwards, and its 4 nearest Mg (at first 2.82 Å away) move about 0.15 Å inwards.", "These energies put the crystal 22 meV per atom above its competing phases of other formulas, which is within the functional's error, so it is taken as level with them, which narrows the chemical potentials' range or fixes them.", "The remaining notes are on the crystal's structure and ground state.", "Another structure of this formula, in space group Pnma, lies 7 meV per atom below the crystal.", "In r²SCAN, a gap as narrow as this crystal's is often half the real one, or less."], "on_the_method": {"known_error": "This sort of defect wasn't checked systematically, but donors' levels deeper than 0.1 eV were 0.4 eV from measured ones on average, and anion vacancies' 0.6 eV; formation energies were 0.5 eV off for Schottky and Frenkel pairs, nearly all in halides, and a like calculation of neutral oxygen vacancies was 0.8 eV off."}}, "run_times": {"this_property": ["Our DFT code, r²SCAN single point (6 atoms, 96 k-points): 6 s on 4 vCPUs (AMD EPYC).", "Our DFT code, HSE06 single point with band energies, 2 runs (6 atoms, 245 k-points, bands at 5 k-points): 74 s to 1.7 min each on 16 vCPUs (AMD EPYC).", "Our DFT code, r²SCAN single point with band energies (6 atoms, 216 k-points, bands at 4 k-points): 7 s on 4 vCPUs (AMD EPYC).", "Our DFT code, r²SCAN DFPT permittivity and Born charges with their ground state (6 atoms, 108 k-points): 3.4 min on 4 vCPUs (AMD EPYC).", "Our DFT code, r²SCAN DFPT Γ-point phonons with their ground state (6 atoms, 108 k-points): 4.2 min on 4 vCPUs (AMD EPYC).", "pydefect, finite-size charge corrections, 6 runs: 2 s each on 4 vCPUs (AMD EPYC), summing to 12 s.", "Its runs, timed or not, include those on the perfect crystal, and any on an element, but not those behind its hull of competing phases."]}}